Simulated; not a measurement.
{"formula": "Sr2GdOsO6", "space_group": "C2/m", "property": "magnetic ordering temperature, exchange couplings and magnons", "method": {"name": "r²SCAN linear response, with a classical Monte Carlo", "program": "The DFT code and UppASD 6.0.2", "known_error": "On insulators it came within a fifth of the measured ordering temperature for 10 of 16 in our first test, but within a quarter for only 3 of 11 in a second, where it gave 0.5 to 5 times the measured one."}, "notes": ["These values belong to the calculated collinear order, which may well not be the real one, and another order would have others.", "The spins are turned slightly, with all the electrons free to relax, and the energy is mapped on E = −Σ J e·e over pairs of unit vectors, so a positive J favours parallel spins.", "The response is on a k-mesh of 96 points, with 212 empty bands and a smearing of 0.05 eV.", "The model leaves out anisotropy, which can hold a collinear order against a small gain.", "The Curie–Weiss temperature is much rougher than an ordering temperature, and can have the wrong sign where couplings compete.", "A coupling's neighbours are the number of such pairs that an atom of its first site has, on average.", "An element's sites are numbered as they come in the structure.", "The values leave out spin–orbit coupling.", "The remaining notes are on the crystal's structure and ground state.", "The magnetic orders were compared without spin–orbit coupling, which is strong on Os, and can change which is lowest.", "r²SCAN can choose the wrong magnetic order, or give one to a crystal that really has none."], "caution": "Some of these results are doubtful; see the notes after them.", "values": {"neel_temperature_K": null, "mean_field_temperature_K": null, "curie_weiss_temperature_K": -113, "model_keeps_the_order": false, "magnon_bandwidth_meV": null, "mean_spins_with_what_they_induce_μB": {"Gd": 6.97, "Os": 2.86}, "chief_couplings": [{"pair": "Gd–Os", "distance_Å": 4.11, "neighbours": 2, "spins": "opposed", "J_meV": -4.63}, {"pair": "Gd–Os", "distance_Å": 4.14, "neighbours": 4, "spins": "half opposed", "J_meV": -4.66}, {"pair": "Os–Os", "distance_Å": 5.79, "neighbours": 2, "spins": "parallel", "J_meV": -7.11}, {"pair": "Os–Os", "distance_Å": 5.79, "neighbours": 2, "spins": "opposed", "J_meV": -4.96}, {"pair": "Os–Os", "distance_Å": 5.82, "neighbours": 2, "spins": "opposed", "J_meV": -6.84}, {"pair": "Os–Os", "distance_Å": 5.89, "neighbours": 2, "spins": "parallel", "J_meV": -6.29}, {"pair": "Os–Os", "distance_Å": 5.89, "neighbours": 4, "spins": "opposed", "J_meV": -4.07}]}, "structure": {"cell": {"a": 10.016, "b": 5.822, "c": 5.892, "beta": 124.8}, "sites": [["Sr", "4i", 0.2461, 0, 0.7332], ["Gd", "2a", 0, 0, 0], ["Os", "2d", 0, 0.5, 0.5], ["O", "4i", 0.2699, 0, 0.1837], ["O", "8j", 0.0484, 0.264, 0.3183]], "relaxed_in": "r²SCAN", "starting_structure": "a calculated one, made by putting other elements into a structure from the Materials Project or the Crystallography Open Database and relaxing it with the learned potential PET-OMat"}, "ground_state": {"method": "r²SCAN", "program": "dft", "energy_above_hull_meV_per_atom": 6, "magnetic_order": "antiferromagnetic"}, "notes_on_the_results": {"notes": ["In this calculation it is an insulator. The moments on O1 (0.11 μB) and O2 (0.10 μB) count as induced, and not as spins.", "All of one atom's couplings add up to: Gd +8.53, Os +23.2 meV. In such a sum each counts as positive where it favours this order. The model fades them out between 7 and 14 Å, and each sum is of the faded ones, though the chief couplings are given whole. Pairs that the crystal's symmetry relates have different couplings in this order, which no Heisenberg model on a rigid lattice would give. The couplings are therefore averaged, and then add up to: Gd +8.84, Os +31.5 meV. In the model, parallel spins lie 40 meV per spin above this order, with the structure held.", "Cooled in UppASD, the model ends in another collinear order, 0.92 meV per spin below this order. That gain is 8.3% of the cooled state's energy. In that state the Gd–Os pairs at 4.11 Å that are opposed in this order have a mean cosine of +1.00, and the Gd–Os pairs at 4.14 Å that are parallel in this order have a mean cosine of −1.00. That is for the averaged couplings. With those that were calculated, a small turn lowers this order's energy markedly, so a canted state or another order may lie lower.", "In a classical Monte Carlo (UppASD) the cooled state orders at 61 K, against 112 K in mean field. Since that state isn't the collinear order that was calculated, neither of its temperatures is given as a value. Couplings from small turns may not hold so far from the calculated order, so they suggest only that turning some spins would lower it.", "In our tests this response put near neighbours' couplings up to about 4 meV too far in favour of the order that it started from. With couplings as weak as these, that can decide whether the order is stable, and raise its temperature and its magnons' energies and speeds.", "With the same couplings, quantum spins that all had one S would have mean-field and Curie–Weiss temperatures (S + 1)/S times as large as these classical ones. But the model's moments differ in size, and if the real spins do too, no such factor holds.", "The remaining notes are on the crystal's structure and ground state.", "The crystal lies 6 meV per atom above another structure of this formula, one built by analogy with a form of Sr₂YOsO₆, in space group P2_1/c.", "Without a U, the gap in r²SCAN of a compound with moments on an open d shell can be several times too narrow."]}, "run_times": {"this_property": ["r²SCAN single point (20 atoms, 60 k-points, spin-polarised, light settings): 12 s on 16 vCPUs (Intel Xeon).", "r²SCAN single point with exchange couplings (20 atoms, 96 k-points, spin-polarised): 15 min on 16 vCPUs (Intel Xeon).", "UppASD, classical Heisenberg Monte Carlo temperature scan with the model's ground state (4 spins and 340 couplings per cell, supercells of some thousands of spins): 66 s on 16 vCPUs (AMD EPYC).", "Together these used 4.5 vCPU-hours."]}}